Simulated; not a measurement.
{"formula": "NaTlRuF6", "space_group": "P312", "property": "band gap", "method": {"name": "HSE06, without phonons or spin–orbit coupling", "program": "dft", "known_error": "In our one test on a magnet of a 4d or 5d metal HSE06's gap was about 2 eV wider than the measured one, and in 44 magnetic insulators of 3d metals it missed by 0.7 eV on average."}, "notes": ["Spin–orbit coupling, which is left out, may change this gap.", "The remaining notes are on the crystal's structure and ground state.", "The magnetic orders were compared without spin–orbit coupling, which is strong on Ru, and can change which is lowest.", "r²SCAN can choose the wrong magnetic order, or give one to a crystal that really has none."], "caution": "The crystal's structure or ground state is in some doubt; see the notes after the results.", "values": {"band_gap_eV": 2.33, "gap_type": "direct", "valence_top_at": "L", "conduction_bottom_at": "L", "least_direct_gap_eV": 2.33, "band_gap_with_spin_orbit_eV": null}, "structure": {"cell": {"a": 5.679, "c": 5.793}, "sites": [["Na", "1a", 0, 0, 0], ["Tl", "1d", "1/3", "2/3", 0.5], ["Ru", "1e", "2/3", "1/3", 0], ["F", "6l", 0.3818, 0.0603, 0.81]], "relaxed_in": "r²SCAN", "starting_structure": "a calculated one from the Alexandria database"}, "ground_state": {"method": "r²SCAN", "program": "dft", "energy_above_hull_meV_per_atom": 28, "band_gap_eV": 0.57, "band_gap_with_spin_orbit_eV": 0.56, "magnetic_order": "ferromagnetic", "kind_of_order_is_decided_in_this_method": false}, "notes_on_the_results": {"notes": ["Both edges belong to the minority spin.", "HSE06 with spin–orbit coupling isn't set up here for magnets. The change that the coupling makes in r²SCAN would leave a gap of 2.32 eV, but what it does to this partly filled shell there needn't hold in HSE06.", "The remaining notes are on the crystal's structure and ground state.", "The magnetic order is undecided, since the lowest states are too close to rank with confidence.", "A distortion to a lower symmetry strains the crystal by up to 0.6% and shifts atoms by up to 0.04 Å, which is averaged out in the structure that is given."]}, "run_times": {"this_property": ["HSE06 single point with band energies (9 atoms, 45 k-points, bands at 5 k-points, spin-polarised): 25 s on 16 vCPUs (AMD EPYC)."]}}